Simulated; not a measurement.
{"material": "amorphous Hf₄₆Al₄₄La₅Si₅ oxide", "nominal_atomic_percent": {"Al": 15.97, "Hf": 16.7, "La": 1.81, "O": 63.7, "Si": 1.81}, "how_its_cells_were_made": "The learned potential PET-MAD-S 1.6 cooled 6 melts of about 101 atoms (starting temperature 4100 to 4400 K) at 90 to 97 K/ps, with its pressure corrected to DFT's, to 45% of their starting temperature, and then to 300 K in a few ps. VASP, in r²SCAN+rVV10 without spin, then relaxed each glass's atoms and volume at 0 K. Springs kept the hot anions from pairing. So fast a quench leaves more disorder than a real glass has, and the composition may really crystallise or unmix.", "cell": "Number 4 of 6. One cell's values scatter about the glass's.", "atoms_in_the_cell": {"Al": 16, "Hf": 17, "La": 2, "O": 63, "Si": 1}, "structure": {"method": "A learned potential's quench, last relaxed in r²SCAN+rVV10 by our DFT code.", "cubic_cell_side_angstrom": 10.498, "positions_angstrom": {"Al": [[2.05, 0.02, 7.87], [5.39, 3.16, 0.27], [1.89, 4.79, 0.12], [3.17, 4.97, 5.07], [0.49, 5.39, 8.56], [4.81, 8.71, 7.52], [8.4, 7.95, 5.26], [7.1, 6.71, 7.6], [6.05, 4.19, 6.59], [9.17, 3.56, 6.9], [1.92, 1.55, 0.3], [0.11, 5.84, 5.63], [8.24, 4.25, 4.19], [1.62, 3.75, 2.47], [4.77, 5.71, 9.34], [6.46, 5.47, 1.78]], "Hf": [[10.28, 8.71, 7.61], [7.41, 8.42, 10.0], [9.02, 0.67, 5.94], [5.09, 10.03, 4.51], [5.05, 10.0, 1.0], [7.99, 9.34, 2.62], [5.66, 6.69, 4.36], [8.14, 4.89, 9.87], [3.18, 2.93, 8.04], [3.27, 7.12, 1.96], [6.05, 2.14, 2.94], [2.53, 7.98, 5.24], [2.61, 7.97, 9.41], [0.02, 9.47, 0.38], [2.08, 10.01, 2.86], [9.81, 1.51, 2.56], [2.63, 1.94, 4.93]], "La": [[8.32, 1.33, 9.66], [10.11, 6.4, 2.14]], "O": [[1.73, 8.03, 3.4], [9.87, 2.46, 5.78], [1.83, 5.46, 1.92], [3.6, 6.47, 4.05], [4.09, 9.08, 2.82], [4.0, 8.37, 0.38], [1.32, 1.38, 3.48], [7.05, 3.21, 10.23], [5.33, 2.6, 7.07], [0.88, 7.08, 8.52], [6.16, 0.13, 2.77], [6.6, 1.21, 5.05], [7.24, 6.74, 5.89], [3.24, 6.02, 10.47], [0.07, 0.23, 7.19], [0.03, 5.18, 10.28], [8.2, 5.32, 1.3], [2.92, 10.15, 4.73], [7.97, 2.77, 3.22], [6.21, 5.93, 10.43], [5.34, 10.35, 6.67], [6.23, 5.22, 8.01], [9.0, 8.24, 0.98], [1.91, 4.34, 8.81], [7.0, 5.38, 3.58], [1.17, 9.55, 9.18], [9.74, 5.17, 4.3], [8.96, 0.25, 4.01], [7.6, 1.28, 7.36], [5.21, 1.6, 1.03], [2.83, 3.64, 6.24], [4.97, 5.01, 5.49], [3.55, 9.54, 8.43], [2.74, 1.26, 6.8], [8.39, 6.68, 8.81], [6.35, 8.16, 8.2], [4.07, 7.0, 8.25], [8.99, 3.45, 8.63], [6.64, 8.63, 4.25], [9.99, 7.41, 6.0], [8.95, 7.88, 3.61], [2.26, 3.18, 0.89], [7.68, 3.95, 5.93], [1.45, 8.04, 0.8], [4.45, 3.85, 9.45], [5.23, 6.61, 2.33], [8.52, 9.25, 6.46], [8.43, 0.5, 1.39], [2.83, 0.3, 1.16], [5.56, 3.9, 1.88], [2.35, 1.47, 9.12], [9.07, 9.43, 9.27], [6.57, 8.59, 1.33], [1.69, 8.91, 6.77], [0.2, 1.15, 0.45], [10.23, 4.94, 7.06], [4.39, 1.64, 4.05], [2.63, 3.76, 3.86], [0.15, 9.94, 2.33], [1.83, 6.07, 5.66], [6.4, 10.18, 9.92], [10.44, 3.39, 2.36], [4.52, 8.19, 5.75]], "Si": [[6.16, 1.25, 6.61]]}}, "density": {"method": "The volume that VASP's r²SCAN+rVV10 gave after the learned potential's quench.", "known_error": "It was 4% from the measured density (root mean square) in 45 oxide glasses and dense films.", "g_per_cm3": 6.86}, "thermal_conductivity": {"method": "Calculated by the harmonic theory of Allen and Feldman, in r²SCAN+rVV10 without spin, by our plane-wave PAW DFT code. That relaxed the cell's atoms again at its volume, to 0.003 eV/Å, and found its force constants by perturbation theory, at 500 eV and Γ. They were interpolated to 4×4×4 wavevectors, with the long-ranged forces of the Born charges. A mode's diffusivity sums its couplings to the others by the heat flux, and we gave that sum's delta function a Gaussian's standard deviation of 1.3 meV, which is four spacings of the lower half of the modes. The modes have Bose–Einstein statistics, and the structure is frozen at every temperature. Anharmonicity, the long free paths of sound waves, any electrons' heat and a film's interfaces are left out.", "known_error": "It usually reads low, and it failed its check on films. For about 55 bulk oxide glasses at room temperature, it gave a median 0.8 of the measured value, and 0.65 to 1.1 for eight in ten. About a quarter of those were measured as diffusivities, which we multiplied by our own heat capacities. For 19 oxide and nitride films the median was 0.8 too, but that range was 0.5 to 1.6, and it predicted the changes between one laboratory's films no better than assuming none. In–Zn and In–Ga–Zn oxides read 0.45 to 0.75, and no oxide of Hf or Zr could be checked. Other temperatures are nearly unchecked, and the cold values can be much lower still, as Si₃N₄'s was at 100 K.", "at_300_k_w_per_m_k": 0.847, "along_x_y_and_z_at_300_k_w_per_m_k": [0.8, 0.82, 0.92], "by_temperature_w_per_m_k": {"100 K": 0.359, "150 K": 0.53, "200 K": 0.667, "250 K": 0.77, "300 K": 0.847, "400 K": 0.945, "500 K": 1.0, "600 K": 1.04}}, "dielectric_response": {"method": "Perturbation theory in r²SCAN+rVV10 by our DFT code, on a shifted 2×2×2 mesh, with the ions' part from the harmonic modes at Γ. One soft mode can dominate that part in a cell.", "known_error": "These weren't themselves checked against measurements. In 356 oxide cells both constants were a median 2% above those of a method in VASP, whose static constant erred by about 25% against measured oxides. That one was 1.6 to 1.8 times too high for five of nine films with much La or Zr, and only 0.4 to 0.6 of the four highest measured constants, those of Nb₂O₅, SrTa₂O₆, LaLuO₃ and a bismuth borate.", "electronic_dielectric_constant": 3.69, "static_dielectric_constant": 14.7, "mean_born_charges_e": {"Al": 2.95, "Hf": 4.58, "La": 4.22, "O": -2.17, "Si": 3.24}}, "run_times": ["r²SCAN+rVV10 relaxation, perturbation theory with a field and Allen–Feldman sums in our DFT code (99 atoms): 569 s on 16 vCPUs (AMD EPYC)."]}